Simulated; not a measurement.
{"formula": "TlFeI3", "space_group": "Pnma", "property": "Bader charges", "method": {"name": "r²SCAN+U+rVV10 (U = 2.5 eV on Fe), with Bader's analysis of the density", "program": "our DFT code", "known_error": "In our tests on over 100 crystals, our DFT code's and VASP's mean charges of an element differed by 0.01 e in the median, and by about 0.3 e at most, in perchlorates, where our DFT code's match a calculation with all the electrons."}, "notes": ["A Bader charge is not an oxidation state: in a salt it's usually smaller, and in an alloy it also counts how the atoms share the space.", "Our own script averages the atoms' charges, and gives any maximum of the density on a bond between two like atoms of a non-metal or metalloid to those atoms.", "The values leave out spin–orbit coupling.", "The remaining notes are on the crystal's structure and ground state.", "In our tests on five chlorides and bromides, the gap in r²SCAN with a U was up to 1.5 eV too narrow.", "With spin–orbit coupling a gap in r²SCAN+U+rVV10 is usually too narrow, so it needn't be nearer the real one than the gap without.", "r²SCAN+U+rVV10 can choose the wrong magnetic order, or give one to a crystal that really has none."], "caution": "The crystal's structure or ground state is in some doubt; see the notes after the results.", "structure": {"cell": {"a": 9.966, "b": 4.266, "c": 15.858}, "sites": [["Tl", "4c", 0.0512, 0.25, 0.1715], ["Fe", "4c", 0.3392, 0.25, 0.947], ["I", "4c", 0.223, 0.25, 0.7895], ["I", "4c", 0.3286, 0.25, 0.507], ["I", "4c", 0.4767, 0.25, 0.104]], "relaxed_in": "r²SCAN+U+rVV10 (U = 2.5 eV on Fe)", "starting_structure": "a measured one from the Crystallography Open Database"}, "values": {"mean_charges_e": {"Tl": 0.62, "Fe": 1.07, "I": -0.56}, "mean_basin_volumes_Å3": {"Tl": 31.2, "Fe": 13.5, "I": 41.3}}, "ground_state": {"method": "r²SCAN+U+rVV10", "program": "our DFT code", "energy_above_hull_meV_per_atom": 0, "magnetic_order": "antiferromagnetic"}, "notes_on_the_results": {"notes": ["The remaining notes are on the crystal's structure and ground state.", "The ground state's band edges weren't searched for again with spin–orbit coupling, so its gap with that may be too wide."]}, "run_times": {"this_property": ["Our DFT code, r²SCAN+U+rVV10 single point with Bader charges (20 atoms, 60 k-points, spin-polarised): 61 s on 16 vCPUs (AMD EPYC)."]}}